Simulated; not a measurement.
{"material": "amorphous As₁₀Ge₆Te₇₆Se₈", "nominal_atomic_percent": {"As": 10.0, "Ge": 6.0, "Se": 8.0, "Te": 76.0}, "how_its_cells_were_made": "A learned potential (a NEP) cooled 6 melts of about 100 atoms (starting temperature 1200 K) at 0.7 K/ps, under 0.3 GPa, and another, PET-MAD, annealed them. VASP, in r²SCAN+rVV10 without spin, then relaxed each glass's atoms and volume at 0 K. The melts were cooled under a load, which was chosen to bring six trial glasses near their measured densities. So fast a quench leaves more disorder than a real glass has, and the composition may really crystallise or unmix.", "cell": "Number 1 of 6. One cell's values scatter about the glass's.", "atoms_in_the_cell": {"As": 10, "Ge": 6, "Se": 8, "Te": 76}, "structure": {"method": "A learned potential's quench, last relaxed in r²SCAN+rVV10 by our DFT code.", "cubic_cell_side_angstrom": 15.147, "positions_angstrom": {"As": [[12.63, 3.75, 2.25], [11.42, 11.72, 11.87], [3.19, 4.75, 13.23], [6.2, 6.46, 4.91], [0.52, 8.34, 7.25], [11.84, 12.8, 9.67], [0.77, 10.47, 1.72], [14.0, 13.76, 10.39], [10.29, 10.83, 2.69], [7.8, 1.7, 15.07]], "Ge": [[1.11, 5.94, 6.79], [14.72, 10.12, 10.48], [10.48, 6.51, 0.21], [6.09, 9.95, 6.84], [9.82, 8.95, 13.48], [6.93, 10.87, 0.04]], "Se": [[9.22, 11.03, 14.48], [13.5, 10.73, 12.48], [11.08, 11.91, 4.69], [9.88, 6.75, 2.51], [8.61, 6.96, 13.87], [3.1, 5.4, 7.9], [11.89, 8.28, 14.54], [8.23, 3.59, 13.71]], "Te": [[1.7, 9.96, 5.3], [2.89, 4.7, 0.72], [0.49, 1.2, 4.95], [9.99, 0.64, 10.76], [1.68, 5.5, 4.27], [2.79, 0.51, 1.48], [7.23, 7.19, 9.7], [13.12, 8.13, 6.63], [1.17, 12.46, 6.5], [13.58, 11.21, 4.55], [4.28, 2.35, 3.0], [0.3, 3.59, 10.17], [5.93, 1.47, 8.76], [11.99, 14.76, 6.83], [8.62, 6.89, 5.84], [1.89, 14.14, 3.74], [2.8, 2.35, 5.85], [1.46, 7.95, 1.12], [14.14, 5.84, 13.94], [14.58, 15.01, 8.15], [11.58, 1.41, 2.95], [6.38, 13.43, 0.37], [11.49, 4.06, 15.02], [1.03, 7.57, 13.07], [5.68, 0.47, 4.51], [8.48, 3.42, 6.1], [14.69, 6.81, 3.08], [8.01, 3.3, 1.98], [3.58, 13.58, 7.56], [12.04, 11.82, 0.95], [4.56, 7.92, 6.34], [4.79, 6.22, 10.48], [4.36, 8.67, 1.96], [6.72, 2.7, 11.69], [3.08, 11.4, 2.63], [5.27, 5.94, 1.39], [1.2, 11.03, 14.32], [0.46, 7.62, 10.29], [5.33, 12.04, 5.35], [5.22, 10.08, 13.33], [2.21, 14.98, 9.68], [8.52, 0.53, 8.3], [12.89, 5.72, 5.26], [8.78, 13.91, 1.79], [1.81, 11.46, 10.62], [8.02, 13.37, 11.51], [13.17, 10.88, 8.51], [14.97, 2.65, 1.62], [4.28, 12.68, 13.24], [5.34, 14.11, 11.07], [8.18, 12.91, 8.65], [10.56, 6.47, 8.56], [14.34, 4.32, 7.58], [7.86, 13.12, 5.5], [5.87, 4.25, 6.42], [10.08, 9.61, 10.94], [8.28, 1.38, 3.97], [8.67, 4.75, 9.59], [3.32, 9.12, 9.83], [7.02, 9.53, 2.25], [13.29, 0.64, 11.94], [5.26, 6.32, 13.3], [11.55, 8.53, 3.19], [1.1, 13.79, 14.26], [10.06, 0.29, 14.99], [13.93, 13.1, 2.54], [8.56, 9.67, 5.99], [11.81, 6.93, 10.97], [11.75, 2.09, 5.69], [2.77, 2.59, 8.79], [5.8, 10.44, 9.4], [11.48, 2.72, 9.25], [13.51, 14.36, 14.28], [4.36, 2.31, 13.02], [12.7, 4.18, 11.27], [0.12, 3.28, 14.06]]}}, "density": {"method": "The volume that VASP's r²SCAN+rVV10 gave after the learned potential's quench.", "known_error": "It was about 4% under the measured density in 32 chalcogenide glasses and films.", "g_per_cm3": 5.5}, "thermal_conductivity": {"method": "Calculated by the harmonic theory of Allen and Feldman, in r²SCAN+rVV10 without spin, by our plane-wave PAW DFT code. That relaxed the cell's atoms again at its volume, to 0.003 eV/Å, and found its force constants by perturbation theory, at 300 eV and Γ. They were interpolated to 4×4×4 wavevectors. The long-ranged forces of the Born charges are left out in this cell, where the filled and empty levels at that k-point, which may be a defect's, lie within 0.5 eV, and the levels there are smeared by 0.05 eV. A mode's diffusivity sums its couplings to the others by the heat flux, and we gave that sum's delta function a Gaussian's standard deviation of 0.26 meV, which is four spacings of the lower half of the modes. The modes have Bose–Einstein statistics, and the structure is frozen at every temperature. Anharmonicity, the long free paths of sound waves, any electrons' heat and a film's interfaces are left out.", "known_error": "It usually reads low, and it failed its check on changes. For about 35 chalcogenide glasses and films at room temperature, it gave a median of about 0.75 of the measured value, and 0.6 to 1.15 for eight in ten. Most bulk selenides read about 0.7, as did Ge₂Sb₂Te₅, the best-measured film, while one laboratory's films and two Te-rich glasses mostly read high. It followed the changes among bulk Ge–Ga–Se glasses, but among like tellurides it did worse than assuming none. Other temperatures are unchecked, and many such glasses soften or crystallise below 600 K.", "cautions": ["Some of these results are doubtful; see the notes after them."], "at_300_k_w_per_m_k": 0.134, "along_x_y_and_z_at_300_k_w_per_m_k": [0.131, 0.135, 0.135], "by_temperature_w_per_m_k": {"100 K": 0.128, "150 K": 0.131, "200 K": 0.133, "250 K": 0.133, "300 K": 0.134, "400 K": 0.134, "500 K": 0.134, "600 K": 0.134}, "notes_on_the_results": {"cautions": ["In this cell, some interpolated modes away from Γ are imaginary, and are left out."]}}, "run_times": ["r²SCAN+rVV10 relaxation, perturbation theory and Allen–Feldman sums in our DFT code (100 atoms): 3,303 s on 16 vCPUs (AMD EPYC)."]}